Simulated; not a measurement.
{"formula": "Fr4ZnBi2", "space_group": "C222_1", "property": "electric field gradients and quadrupole couplings", "method": {"name": "r²SCAN+rVV10", "program": "dft", "known_error": "In our tests on 74 crystals, 83 quadrupole couplings of various elements lay typically 10% from the measured ones, and within 25% four times in five, though small ones can be far off."}, "notes": ["The gradients are for atoms at rest. Vzz is the tensor's principal value of largest size. A coupling is the size of eQVzz/h, for the isotope's tabulated quadrupole moment Q (Stone, IAEA, INDC(NDS)-0833, 2021, and for Bi arXiv:2503.19488). A site's number counts its element's sites in the structure's order. The gradients are calculated with harder PAW data than usual, which can change the gradients at elements other than Bi by about a tenth.", "Spin–orbit coupling is left out, which can move the gradients at and beside Bi. In our tests it moved some heavy elements' by next to nothing, and Bi's in Bi₂Se₃ by over half.", "The remaining notes are on the crystal's structure and ground state.", "Nearly all the compounds of Fr from which the hull is built are copies of like elements' compounds, so a missing competing phase is likelier than usual.", "The ground state's two gaps alone don't show whether spin–orbit coupling has inverted the bands.", "Without spin–orbit coupling, the gap in r²SCAN+rVV10 of a compound of Pb, Bi or Po can be far wider than the real one, as it is in PbTe and Bi₂Te₃.", "With spin–orbit coupling a gap in r²SCAN+rVV10 is usually too narrow, unless the bands are inverted, so it needn't be nearer the real one than the gap without."], "structure": {"cell": {"a": 6.867, "b": 11.618, "c": 17.839}, "sites": [["Fr", "4a", 0.0836, 0, 0], ["Fr", "4b", 0, 0.9999, 0.25], ["Fr", "8c", 0.0757, 0.3338, 0.8899], ["Zn", "4b", 0, 0.335, 0.25], ["Bi", "8c", 0.0818, 0.3289, 0.1102]], "relaxed_in": "r²SCAN+rVV10", "starting_structure": "a guess, made by putting other elements into another crystal's structure, with its cell estimated from like compounds, by learned potentials and a fit to DFT's volumes"}, "values": {"sites": {"Fr1": {"Vzz_1e21_V_per_m2": 11.5, "asymmetry": 0.25}, "Fr2": {"Vzz_1e21_V_per_m2": 11.9, "asymmetry": 0.01}, "Fr3": {"Vzz_1e21_V_per_m2": 16.3, "asymmetry": 0.29}, "Zn": {"Vzz_1e21_V_per_m2": -13.5, "asymmetry": 0.0, "isotope": "67Zn", "quadrupole_coupling_size_MHz": 39.8, "highest_NQR_line_MHz": 12.0}, "Bi": {"Vzz_1e21_V_per_m2": 26.5, "asymmetry": 0.45, "Vzz_axis": "towards a neighbouring Zn", "isotope": "209Bi", "quadrupole_coupling_size_MHz": 270, "highest_NQR_line_MHz": 44.3}}}, "ground_state": {"method": "r²SCAN+rVV10", "program": "dft", "energy_above_hull_meV_per_atom": 0, "magnetic_order": "none"}, "notes_on_the_results": {"notes": ["By Löwdin's projections, Bi's p orbital along the axis of Vzz holds 1.38 electrons, and the two across it 1.61 each on average. These counts move charge from anions to cations, so they compare only between sites with like neighbours, and to about 0.03 electron. In our tests such counts followed large changes of a gradient, but not always those of about 10%."]}, "run_times": {"this_property": ["r²SCAN+rVV10 single point with electric field gradients (14 atoms, 72 k-points, 800 eV cutoff): 44 s on 16 vCPUs (AMD EPYC).", "r²SCAN+rVV10 single point (14 atoms, 72 k-points): 45 s on 16 vCPUs (Intel Xeon).", "Together these used 24 vCPU-minutes."]}}